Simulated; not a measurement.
{"formula": "Cs3RbK4Cl8", "space_group": "R-3m", "property": "band gap", "method": {"name": "HSE06, without phonons or spin–orbit coupling, but for the values that name the coupling", "program": "dft"}, "notes": ["Whether the gap is direct is left open, since the calculated cell is nearly 4 copies of a smaller one, whose bands it folds together."], "values": {"band_gap_eV": 6.32, "gap_type": null, "least_direct_gap_eV": null, "band_gap_with_spin_orbit_eV": 6.28}, "structure": {"cell": {"a": 9.173, "c": 22.935}, "sites": [["Cs", "9d", 0.5, 0, 0.5], ["Rb", "3b", 0, 0, 0.5], ["K", "3a", 0, 0, 0], ["K", "9e", 0.5, 0, 0], ["Cl", "6c", 0, 0, 0.2602], ["Cl", "18h", 0.163, 0.837, 0.5913]], "relaxed_in": "r²SCAN+rVV10", "starting_structure": "a calculated one from the Alexandria database"}, "ground_state": {"method": "r²SCAN+rVV10", "program": "dft", "energy_above_hull_meV_per_atom": 28, "band_gap_eV": 5.51, "magnetic_order": "none"}, "notes_on_the_results": {"notes": ["The gap with spin–orbit coupling is HSE06's, less the 0.04 eV that the coupling takes from the gap in r²SCAN on this structure."], "on_the_method": {"known_error": "In our tests on 19 halides to which it gave over 6 eV, HSE06 was 2 eV narrower than the measured gap on average."}}, "run_times": {"this_property": ["HSE06 single point with band energies (16 atoms, 2×2×2 k-mesh, bands at 1 k-point): 26 s on 16 vCPUs (Intel Xeon).", "r²SCAN single point, 2 runs (16 atoms): 14 s (16 k-points) and 28 s (4×4×4 k-mesh) on 4 vCPUs (Intel Xeon).", "r²SCAN single point with band energies (16 atoms, 16 k-points, bands at 30 k-points): 11 s on 16 vCPUs (Intel Xeon).", "r²SCAN single point with band energies (16 atoms, 16 k-points, bands at 21 k-points): 26 s on 4 vCPUs (Intel Xeon).", "r²SCAN+SOC single point with band energies (16 atoms, 16 k-points, with a search for the band edges over many further k-points): 18 s on 16 vCPUs (Intel Xeon).", "Together these used 19 vCPU-minutes.", "Of these, the runs added for a study of the band edges with spin–orbit coupling (methods run: r²SCAN, r²SCAN+SOC) used 12 vCPU-minutes.", "A calculation may also rest on runs that weren't added for it."]}}